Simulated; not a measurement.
{"formula": "Cu2CdSiTe2Se2", "space_group": "Fmm2", "property": "point defect", "of": {"defect": "Al on Si's site"}, "method": {"name": "HSE06 supercell at one k-point, with the atoms held where r²SCAN+rVV10 left them after a search in PBEsol, and corrected for its size", "program": "VASP 6.6.1, with our DFT code for the band gap and the permittivities, and pydefect 0.10.1 for the correction"}, "notes": ["Charges from +1 to −1 were calculated, in a supercell of 48 atoms whose images lie 11.0 Å apart. There, at one mean-value k-point, away from Γ, VASP relaxed eight defect structures with PBEsol, and then, with r²SCAN+rVV10, the best at each charge that the defect held. A relaxation stops, often at its first step in the second functional, once it is predicted to gain under 4 meV more in the first or 8 meV in the second, and that gain is counted. One that runs out of steps may have up to 50 meV left. The size correction (after Kumagai and Oba) uses a static permittivity of 11.5 to 12.5 by axis.", "Only the nearest neighbours are listed, so longer bonds may be left out.", "A shallow level's depth isn't the hybrid's own, since the model takes its mass and permittivity from the study in r²SCAN.", "The remaining notes are on the crystal's structure and ground state.", "r²SCAN+rVV10 puts Cu's and Ag's filled d levels too high, so such a compound's gap is typically 0.6 to 1.1 eV too narrow, and can close."], "caution": "Some of these results are doubtful; see the notes after them.", "values": {"host_band_gap_eV": 1.18, "stable_charges": [0, -1], "transition_levels": [{"charges": "0/-1", "above_valence_band_eV": 0.04, "below_conduction_band_eV": 1.14, "kind": "shallow acceptor"}]}, "structure": {"cell": {"a": 8.347, "b": 8.419, "c": 11.27}, "sites": [["Cu", "8b", 0.25, 0.25, 0], ["Cd", "4a", 0, 0, 0.2271], ["Si", "4a", 0, 0, 0.7296], ["Te", "8c", 0, 0.2308, 0.8715], ["Se", "8d", 0.2215, 0, 0.6047]], "relaxed_in": "r²SCAN+rVV10", "starting_structure": "a calculated one from the Open Quantum Materials Database"}, "ground_state": {"method": "r²SCAN+rVV10", "program": "our DFT code", "energy_above_hull_meV_per_atom": 32, "magnetic_order": "none"}, "notes_on_the_results": {"notes": ["VASP then ran HSE06 on two of the defect's structures and on the perfect cell, with the atoms held. Those are the states that were stable in r²SCAN or might become so, and the hybrid hasn't tested any other charge. The valence-band top is the perfect cell's highest level, moved by r²SCAN's step from its k-point to the true top, and the gap of 1.2 eV is HSE06's by our DFT code. These values leave out spin–orbit coupling, which narrows the ground state's gap by 0.09 eV.", "As the Fermi level rises through the gap, the defect's charge goes from 0 to −1. (0/−1) is shallow: no deeper state of its hole was found, and a hydrogen-like model with a calculated band mass of 0.48 free-electron masses binds it by roughly 0.044 eV. No positive state was found to be stable in the gap.", "Counting from the valence-band top, the study from r²SCAN+rVV10's energies, in the same gap, has (0/−1) shallow, about 0.044 eV from the valence-band top by a hydrogen-like model.", "At a charge of −1, it has 2 Se at 2.39 Å and 2 Te at 2.58 Å, where Si had 2 Se at 2.32 Å and 2 Te at 2.52 Å.", "In HSE06 some of the charge is in a band at a charge of 0, so that state is left out.", "These further numbers aren't settled. A state at a charge of 0 isn't counted, since some of the charge is in a band. If it is counted, then by HSE06's own states, at 0 and −1, (0/−1) lies 0.11 eV above the valence-band top. The energy of so spread a hole depends on the cell. At its one k-point, the perfect crystal's highest filled level lies 0.20 eV below the valence-band top, and the hole gains up to 0.11 eV by exchange with itself."], "on_the_method": {"known_error": "Only two deep acceptors' levels were checked, which were 0.06 and 0.13 eV deeper than measured."}}, "run_times": {"this_property": ["Our DFT code, r²SCAN single point, 2 runs (8 atoms): 12 s (4×4×4 k-mesh) and 23 s (200 k-points) on 4 vCPUs (AMD EPYC).", "Our DFT code, r²SCAN single point with band energies, 4 runs (8 atoms): from 16 s (5×5×5 k-mesh, bands at 4 k-points) to 46 s (128 k-points, bands at 110 k-points) on 4 vCPUs (AMD EPYC), summing to 99 s.", "Our DFT code, HSE06 single point with band energies (8 atoms, 75 k-points, bands at 1 k-point): 63 s on 16 vCPUs (AMD EPYC).", "Our DFT code, r²SCAN DFPT Γ-point phonons, permittivity and Born charges with their ground state (8 atoms, 200 k-points, further k-points of its own for the field's response): 97 s on 16 vCPUs (AMD EPYC).", "pydefect, finite-size charge corrections, 8 runs: 2 s each on 4 vCPUs (AMD EPYC), summing to 16 s.", "Its runs, timed or not, include those on the perfect crystal, and the semilocal search for the defect's structures."]}}